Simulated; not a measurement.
{"formula": "CaZrBi2", "space_group": "R-3m", "property": "Bader charges", "method": {"name": "r²SCAN+rVV10, with Bader's analysis of the density", "program": "our DFT code", "known_error": "In our tests on over 100 crystals, our DFT code's and VASP's mean charges of an element differed by 0.01 e in the median, and by about 0.3 e at most, in perchlorates, where our DFT code's match a calculation with all the electrons."}, "notes": ["A Bader charge is not an oxidation state: in a salt it's usually smaller, and in an alloy it also counts how the atoms share the space.", "Our own script averages the atoms' charges, and gives any maximum of the density on a bond between two like atoms of a non-metal or metalloid to those atoms.", "Electrons between the atoms, as in an electride, count as an atom's unless the density has a maximum there.", "The values leave out spin–orbit coupling."], "values": {"mean_charges_e": {"Ca": 1.38, "Zr": 1.54, "Bi": -1.46}, "mean_basin_volumes_Å3": {"Ca": 15.0, "Zr": 17.2, "Bi": 43.0}}, "structure": {"cell": {"a": 4.288, "c": 22.284}, "sites": [["Ca", "3a", 0, 0, 0], ["Zr", "3b", 0, 0, 0.5], ["Bi", "6c", 0, 0, 0.2434]], "relaxed_in": "r²SCAN+rVV10", "starting_structure": "a calculated one from the Alexandria database"}, "ground_state": {"method": "r²SCAN+rVV10", "program": "our DFT code", "energy_above_hull_meV_per_atom": 0, "magnetic_order": "none"}, "notes_on_the_results": {"notes": ["The remaining notes are on the crystal's structure and ground state.", "Spin–orbit coupling takes the ground state's density of states at the Fermi level from 0.21 to 0.26 per eV per atom."]}, "run_times": {"this_property": ["Our DFT code, r²SCAN+rVV10 single point with Bader charges (4 atoms, 2,048 k-points): 13 s on 4 vCPUs (AMD EPYC)."]}}